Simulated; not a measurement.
{"formula": "La6CoNi2", "space_group": "P2_1/c", "property": "electric field gradients and quadrupole couplings", "method": {"name": "r²SCAN", "program": "our DFT code", "known_error": "In our tests on 74 crystals, 83 quadrupole couplings of various elements lay typically 10% from the measured ones, and within 25% four times in five, though small ones can be far off."}, "notes": ["The gradients are for atoms at rest. Vzz is the tensor's principal value of largest size. A coupling is the size of eQVzz/h, for the isotope's tabulated quadrupole moment Q (Stone, IAEA, INDC(NDS)-0833, 2021). A site's number counts its element's sites in the structure's order.", "The gradient at Ni is less sure than the known error says. In our repeats of gradients over 0.3 × 10²¹ V/m² that passed our other checks, our DFT code's and VASP's sizes differed by over a quarter at 17 of 48 sites of Ni and 12 of 44 of Ir, against 4% of all others.", "At La1, La2, La3 and Ni, a coarser mesh of k-points may change the gradient by up to a quarter, or by 0.04 × 10²¹ V/m² where it is small.", "The remaining notes are on the crystal's structure and ground state.", "r²SCAN puts the magnetic metals Cr, Fe and Co too low in energy beside many of their compounds, so one that has been made can seem unstable, most of all where that element is among its competing phases."], "caution": "Some of these results are doubtful; see the notes after them.", "values": {"sites": {"La1": {"Vzz_1e21_V_per_m2": 5.02, "asymmetry": 0.79, "isotope": "139La", "quadrupole_coupling_size_MHz": 25.0, "highest_NQR_line_MHz": 5.0}, "La2": {"Vzz_1e21_V_per_m2": 3.71, "asymmetry": 0.63, "isotope": "139La", "quadrupole_coupling_size_MHz": 18.5, "highest_NQR_line_MHz": 3.79}, "La3": {"Vzz_1e21_V_per_m2": -6.94, "asymmetry": 0.69, "isotope": "139La", "quadrupole_coupling_size_MHz": 34.6, "highest_NQR_line_MHz": 7.03}, "Co": {"Vzz_1e21_V_per_m2": 4.77, "asymmetry": 0.92, "Vzz_axis": "towards a neighbouring La", "isotope": "59Co", "quadrupole_coupling_size_MHz": 48.4, "highest_NQR_line_MHz": 9.43}, "Ni": {"Vzz_1e21_V_per_m2": -5.68, "asymmetry": 0.34, "isotope": "61Ni", "quadrupole_coupling_size_MHz": 22.3, "highest_NQR_line_MHz": 11.3}}}, "structure": {"cell": {"a": 6.766, "b": 7.267, "c": 12.271, "beta": 120.55}, "sites": [["La", "4e", 0.0929, 0.0581, 0.2505], ["La", "4e", 0.2639, 0.6837, 0.0856], ["La", "4e", 0.3806, 0.1759, 0.0683], ["Co", "2a", 0, 0, 0], ["Ni", "4e", 0.3234, 0.107, 0.7753]], "relaxed_in": "r²SCAN", "starting_structure": "a calculated one from the Alexandria database"}, "ground_state": {"method": "r²SCAN", "program": "our DFT code", "energy_above_hull_meV_per_atom": 57, "magnetic_order": "none"}, "notes_on_the_results": {"notes": ["By Löwdin's projections, Co's d orbitals hold 8.00 electrons, and dxy + dx²−y² − (dxz + dyz)/2 − dz² is +0.01, with z along the axis of Vzz. These counts move charge from anions to cations, so they compare only between sites with like neighbours, and to about 0.03 electron. A positive imbalance makes Vzz more positive, but uneven p orbitals, which aren't counted, often outweigh it.", "Where the asymmetry is near 1, Vzz's sign and axis say little."]}, "run_times": {"this_property": ["Our DFT code, r²SCAN single point with electric field gradients, 2 runs (18 atoms): 48 s (180 k-points) and 65 s (360 k-points) on 16 vCPUs (Intel Xeon).", "Our DFT code, r²SCAN single point (18 atoms, 180 k-points): 81 s on 16 vCPUs (Intel Xeon).", "Together these used 52 vCPU-minutes."]}}